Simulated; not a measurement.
{"formula": "Sc5Rh2In4", "space_group": "Pbam", "property": "surface energy and work function", "of": {"face": "(1 0 0)", "termination": "Sc, with In at 0.31 Å beneath it as cut"}, "method": {"name": "r²SCAN on a slab", "program": "dft", "known_error": "In our r²SCAN tests, work functions were 0.2 eV too low on average and up to 0.7 (37 faces of 16 crystals), and five elements' mean surface energies within 21% of measurement; compounds' are untested."}, "notes": ["The surface stress is rough: in our test on one face of a metal, it went from 0.8 to 1.9 N/m with the mesh and the thickness.", "The cut parts a slightly buckled plane of atoms, and a face that ends in the whole plane can have very different values.", "The cut breaks 20.4 Sc–In (3.06 to 3.25 Å), 6.8 Sc–Rh (2.80 Å), 6.8 Sc–Sc (3.25 to 3.53 Å), 3.4 In–In (3.15 Å) and 3.4 Rh–In (3.12 Å) bonds per nm², for the two new faces together.", "The slab is bare and stoichiometric. A learned potential (PET-OMat) chose its cut and starting positions, from which r²SCAN relaxed it. A reconstruction may have been missed, and no other thickness was tried."], "values": {"surface_energy_J_per_m2": 1.32, "work_function_eV": 3.69, "tensile_surface_stress_averaged_over_directions_N_per_m": 0.7, "outer_atoms_move_out_from_slab_middle_A": {"Sc": -0.36}}, "structure": {"cell": {"a": 7.665, "b": 17.56, "c": 3.345}, "sites": [["Sc", "2a", 0, 0, 0], ["Sc", "4g", 0.1241, 0.4138, 0], ["Sc", "4g", 0.2436, 0.7212, 0], ["Rh", "4h", 0.0381, 0.306, 0.5], ["In", "4h", 0.0678, 0.8504, 0.5], ["In", "4h", 0.2033, 0.5672, 0.5]], "relaxed_in": "r²SCAN", "starting_structure": "a calculated one from the Materials Project", "slab": {"atoms": 44, "thickness_A": 15.3, "surface_cell": {"a": 3.35, "b": 17.56, "gamma": 90.0}}}, "ground_state": {"method": "r²SCAN", "program": "dft", "energy_above_hull_meV_per_atom": 0, "magnetic_order": "none"}, "run_times": {"this_property": ["The learned potential PET-OMat, first guess at the structure, which DFT may not use (22 atoms): 15 s on 4 vCPUs (AMD EPYC).", "The learned potential PET-OMat, screening and relaxations of candidate slabs, 3 runs (at most 112 atoms): from 36 s (1 face) to 3.4 min (14 faces) on 16 vCPUs, summing to 5.2 min.", "r²SCAN relaxation in a fixed cell, 5 runs (cell with vacuum): from 39 s (44 atoms, 33 k-points, 6 steps) to 2.4 min (44 atoms, 33 k-points, 5 steps) on 16 vCPUs, summing to 7.8 min.", "r²SCAN single point, 3 runs: from 1.8 min (22 atoms, 612 k-points) to 8.3 min (44 atoms, 68 k-points, cell with vacuum) on 4 vCPUs (Intel Xeon), summing to 15 min.", "r²SCAN single point, 4 runs (cell with vacuum): from 48 s (22 atoms, 136 k-points) to 1.8 min (44 atoms, 51 k-points) on 16 vCPUs, summing to 5.3 min.", "r²SCAN single point (22 atoms, 544 k-points): 4 s on one H100 GPU.", "r²SCAN single point (44 atoms, 272 k-points): 81 s on 16 vCPUs (AMD EPYC).", "Together these used 6.3 vCPU-hours and 4 s of an H100.", "These runs were for 5 cuts of its faces together."]}}